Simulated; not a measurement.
{"material": "amorphous Si₄₄La₂₄Ti₁₇Te₁₅ oxide", "family": "optical oxide films and glasses", "design": {"base": "Si", "second": "La", "second_percent": 24, "third": "Ti", "third_percent": 17, "fourth": "Te", "fourth_percent": 15}, "nominal_atomic_percent": {"La": 8.33, "O": 65.28, "Si": 15.28, "Te": 5.21, "Ti": 5.9}, "method": "One cell of this glass, which learned potentials quenched from the melt and DFT then relaxed. One cell's values scatter about the glass's. Springs kept the hot anions from pairing. So fast a quench leaves more disorder than a real glass has, and the composition may really crystallise or unmix. VASP then calculated the cells in r²SCAN+rVV10 at one k-point, without spin. A cell counts as relaxed if no force is over 0.15 eV/Å. A learned potential proposes how the ions follow a strain or a field, and directions in which it slides are pinned. That can leave one cell's modulus a fifth too high. The moduli are Voigt's averages, an upper bound. Neighbours are counted within 1.32 times the cation's usual distance to its three nearest anions, and their means are over the cations. The mean bond length averages each kind of bond's median. The formation energy is from the elements' crystals and molecules, whose runs had their own cutoff and k-meshes, with no correction. The electrons' responses are plain r²SCAN's. The spectrum is of independent electrons on a finer mesh, with the empty bands raised by HSE06's shift. Tauc's line is fitted where α is 30,000 to 200,000 per cm, and no gap is given where it ends well below the cells' lowest transitions. The index is at 633 nm, from ε∞ in a finite field, with that spectrum's dispersion.", "check_against_measurements": {"summary": "Against measurements on dense films and bulk glasses of oxides and oxynitrides, this method's mean error, and its root-mean-square error in a change, were: density 1% low and 5% (45 cases); Young's modulus 18% low and 21% (29 cases); index 1% high and 3% (34 cases); dielectric constant κ 3% low and 37% (76 cases); Tauc gap 13% low and 23% (31 cases, and 1 with no value). Over amorphous materials of all sorts, they were 1% high and 2% for 50 bond lengths, and 1% high and 13% for 53 coordination numbers. No formation energy or thermal conductivity was compared.", "properties": {"density": {"bar": "met", "least_change_taken_as_resolved": "12%"}, "Young's modulus": {"bar": "missed, with an error in a change of 21% (23% among films), against a bar of 11% and 64% for predicting no change", "least_change_taken_as_resolved": "26%"}, "refractive index": {"bar": "missed, with an error in a change of 4.1% among films, against a bar of 3.5% and 19% for predicting no change", "least_change_taken_as_resolved": "7%"}, "dielectric constant κ": {"bar": "missed, with an error in a change of 37% (45% among films), against a bar of 15% and 90% for predicting no change", "least_change_taken_as_resolved": "57%"}, "Tauc gap": {"bar": "missed, with an error in a change of 23%, against a bar of 9% and 39% for predicting no change", "least_change_taken_as_resolved": "26%"}, "mean bond length": {"bar": "missed, with an error in a change of 2.7% among films, against a bar of 2% and 22% for predicting no change", "least_change_taken_as_resolved": "4%"}, "mean coordination number": {"bar": "missed, with an error in a change of 13% (15% among films), against a bar of 10% and 69% for predicting no change", "least_change_taken_as_resolved": "17%"}}}, "atoms_in_the_cell": {"La": 8, "O": 64, "Si": 15, "Te": 5, "Ti": 6}, "density_g_per_cm3": 4.169, "youngs_modulus_gpa": 81.881, "mean_coordination": 5.088, "mean_bond_length_angstrom": 2.051, "formation_energy_ev_per_atom": -2.945, "static_dielectric_constant": 13.92, "refractive_index": 1.88, "tauc_gap_ev": 4.193, "bulk_modulus_gpa": 61.987, "shear_modulus_gpa": 31.988, "electronic_dielectric_constant": 3.421, "hse06_gap_between_levels_at_gamma_ev": 4.018, "failures": [], "structure_from_the_learned_potential": {"cubic_cell_side_angstrom": 11.134, "positions_angstrom": {"La": [[9.713, 4.114, 9.375], [10.43, 0.677, 7.649], [6.884, 4.24, 3.708], [1.861, 10.767, 4.778], [5.416, 8.377, 1.013], [6.324, 3.924, 0.232], [4.965, 2.505, 6.837], [3.379, 5.489, 8.766]], "O": [[4.268, 3.617, 2.333], [7.999, 5.014, 1.566], [10.564, 6.189, 5.854], [2.041, 2.264, 1.104], [3.511, 4.904, 0.046], [7.456, 5.279, 9.754], [7.799, 10.572, 1.83], [6.523, 1.026, 6.22], [10.263, 8.788, 9.581], [2.639, 7.789, 8.609], [5.106, 10.99, 1.976], [3.22, 1.207, 3.244], [4.256, 0.985, 8.959], [5.764, 10.313, 8.016], [6.484, 9.214, 5.682], [5.145, 9.951, 10.515], [3.053, 9.89, 6.493], [2.635, 10.808, 0.61], [0.218, 5.232, 3.757], [1.101, 5.438, 9.998], [3.44, 5.833, 3.794], [0.058, 2.877, 2.69], [0.094, 10.059, 5.994], [9.309, 8.311, 6.465], [11.072, 0.639, 1.475], [3.141, 7.376, 1.632], [9.474, 7.09, 2.44], [6.367, 4.286, 6.162], [8.43, 10.276, 8.141], [1.173, 9.553, 2.267], [8.919, 4.402, 4.604], [9.944, 9.413, 1.065], [9.832, 6.214, 11.097], [1.697, 4.83, 1.773], [10.397, 6.504, 8.388], [0.959, 7.981, 0.229], [1.421, 1.444, 6.294], [6.599, 6.621, 5.159], [6.856, 2.208, 2.32], [2.114, 8.139, 4.13], [5.878, 6.287, 7.811], [9.692, 9.269, 3.932], [3.49, 7.029, 6.182], [8.838, 10.868, 5.799], [0.221, 2.821, 8.138], [8.313, 5.888, 7.081], [4.548, 1.992, 0.155], [8.258, 2.746, 10.782], [4.965, 3.506, 9.154], [4.83, 2.768, 4.618], [7.652, 7.849, 8.977], [7.745, 7.682, 0.761], [2.235, 3.451, 4.026], [11.122, 3.144, 0.059], [2.596, 3.794, 7.081], [9.44, 0.348, 10.098], [7.021, 8.437, 3.19], [5.343, 6.873, 10.198], [8.693, 2.113, 8.367], [0.087, 3.647, 5.779], [5.48, 5.916, 1.837], [2.514, 2.969, 9.732], [6.756, 0.836, 9.819], [4.687, 8.153, 4.113]], "Si": [[6.793, 5.76, 6.56], [1.198, 2.997, 6.817], [6.26, 8.117, 4.55], [3.632, 2.775, 3.574], [4.002, 2.364, 9.817], [1.077, 4.078, 3.089], [8.264, 1.462, 9.807], [0.414, 2.157, 1.284], [5.469, 11.037, 9.417], [10.402, 4.82, 5.015], [8.692, 6.407, 1.189], [3.409, 7.229, 4.56], [9.767, 9.564, 5.515], [6.651, 6.61, 9.302], [9.645, 6.827, 6.988]], "Te": [[8.485, 9.439, 9.853], [3.91, 8.542, 7.45], [0.486, 10.175, 0.499], [6.663, 0.434, 2.93], [1.35, 7.609, 2.264]], "Ti": [[1.8, 4.069, 11.087], [8.796, 8.846, 2.395], [11.065, 7.068, 10.091], [7.117, 10.607, 6.714], [3.55, 0.903, 1.354], [3.801, 5.445, 1.93]]}}, "structure_relaxed_by_dft": {"cubic_cell_side_angstrom": 11.151, "positions_angstrom": {"La": [[9.714, 4.117, 9.376], [10.447, 0.662, 7.674], [6.969, 4.213, 3.721], [1.898, 10.776, 4.789], [5.413, 8.372, 0.998], [6.304, 3.961, 0.22], [4.992, 2.56, 6.852], [3.368, 5.535, 8.793]], "O": [[4.253, 3.606, 2.315], [8.001, 5.021, 1.588], [10.614, 6.249, 5.866], [2.033, 2.288, 1.108], [3.514, 4.915, 0.041], [7.492, 5.269, 9.751], [7.765, 10.57, 1.827], [6.486, 0.99, 6.254], [10.231, 8.776, 9.649], [2.867, 7.875, 8.62], [5.103, 11.02, 1.992], [3.214, 1.219, 3.257], [4.259, 0.995, 8.959], [5.768, 10.277, 8.056], [6.516, 9.231, 5.658], [5.113, 9.994, 10.559], [3.117, 9.885, 6.475], [2.611, 10.866, 0.636], [0.229, 5.261, 3.762], [1.103, 5.454, 10.002], [3.406, 5.822, 3.778], [0.023, 2.905, 2.677], [0.081, 10.089, 5.96], [9.317, 8.344, 6.484], [11.083, 0.649, 1.463], [3.134, 7.384, 1.63], [9.474, 7.107, 2.458], [6.45, 4.276, 6.158], [8.437, 10.27, 8.173], [1.17, 9.565, 2.253], [8.974, 4.432, 4.651], [9.959, 9.447, 1.085], [9.852, 6.188, 11.135], [1.684, 4.837, 1.756], [10.421, 6.525, 8.409], [0.961, 7.991, 0.222], [1.445, 1.456, 6.275], [6.623, 6.625, 5.167], [6.869, 2.182, 2.349], [2.114, 8.15, 4.107], [5.906, 6.268, 7.814], [9.619, 9.294, 3.941], [3.434, 7.009, 6.188], [8.841, 10.903, 5.849], [0.237, 2.792, 8.154], [8.354, 5.912, 7.086], [4.561, 2.006, 0.147], [8.243, 2.757, 10.783], [4.973, 3.528, 9.168], [4.815, 2.799, 4.635], [7.657, 7.859, 8.99], [7.766, 7.681, 0.752], [2.217, 3.459, 4.016], [11.135, 3.164, 0.044], [2.632, 3.78, 7.128], [9.423, 0.333, 10.13], [6.999, 8.414, 3.163], [5.383, 6.831, 10.232], [8.708, 2.095, 8.379], [0.138, 3.714, 5.827], [5.474, 5.911, 1.839], [2.52, 2.972, 9.763], [6.751, 0.83, 9.815], [4.682, 8.127, 4.152]], "Si": [[6.837, 5.763, 6.56], [1.226, 2.996, 6.841], [6.264, 8.111, 4.543], [3.624, 2.793, 3.58], [4.012, 2.374, 9.826], [1.063, 4.095, 3.079], [8.259, 1.457, 9.826], [0.399, 2.174, 1.276], [5.455, 11.049, 9.437], [10.461, 4.866, 5.046], [8.71, 6.407, 1.201], [3.381, 7.209, 4.566], [9.757, 9.594, 5.518], [6.679, 6.6, 9.306], [9.679, 6.863, 7.004]], "Te": [[8.469, 9.449, 9.879], [4.051, 8.54, 7.348], [0.464, 10.2, 0.506], [6.657, 0.413, 2.948], [1.346, 7.629, 2.257]], "Ti": [[1.8, 4.077, 11.097], [8.778, 8.859, 2.381], [11.068, 7.072, 10.127], [7.118, 10.599, 6.739], [3.557, 0.927, 1.364], [3.793, 5.448, 1.925]]}}, "run_times": ["melt and quench on the learned potential PET-MAD-S 1.6 (with VASP's single points, to correct its pressure), 6 runs (98 atoms): 8,978 to 9,995 s each on 4 vCPUs (AMD EPYC).", "r²SCAN+rVV10 relaxation in VASP, 6 runs (98 atoms): 744 to 1,691 s each on 16 vCPUs (AMD EPYC).", "r²SCAN response to a field in VASP, 4 runs (98 atoms): 2,361 to 3,406 s each on 16 vCPUs (AMD EPYC).", "r²SCAN+rVV10 force constants in VASP, 4 runs (98 atoms): 633 to 2,022 s each on 16 vCPUs (AMD EPYC, Intel Xeon).", "r²SCAN+rVV10 elastic constants in VASP, 6 runs (98 atoms): 892 to 2,803 s each on 16 vCPUs (AMD EPYC, Intel Xeon).", "HSE06 levels in VASP, 4 runs (98 atoms): 284 to 369 s each on 16 vCPUs (AMD EPYC).", "r²SCAN optical spectrum in VASP, 4 runs (98 atoms): 971 to 1,442 s each on 16 vCPUs (AMD EPYC).", "r²SCAN response to a field in VASP (again, by damped steps, as the Born charges had missed their sum rule), 2 runs (98 atoms): 1,298 to 2,400 s each on 16 vCPUs (AMD EPYC, Intel Xeon)."]}